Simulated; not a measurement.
{"material": "amorphous Ho₀.₉Zr₀.₁O₁.₁₃N₀.₂₈ on GaN", "family": "amorphous insulators on GaN and silicon carbide", "design": {"channel": "GaN", "host": "Ho", "guest": "Zr", "share": 0.1, "nitrogen": 0.2}, "what": "one periodic stack of amorphous Ho₀.₉Zr₀.₁O₁.₁₃N₀.₂₈ and GaN(0001), with two interfaces", "formula": "Ga120Ho40Zr4H18N134O56", "method": "Quenched from the melt with the learned potential PET-MAD, and partly relaxed in r²SCAN (our DFT code) with the channel's inner planes held. The barriers use this stack's line-up, HSE06 edges for the channel, and dielectric-dependent PBE0 edges for the vibrating glass. The channel is two mirrored halves, whose backs are capped with hydrogen and face each other across a gap.", "check_against_measurements": {"summary": "Barriers for holes were compared with 18 photoemission values from three groups, mostly of simple oxides on GaN. A change of insulator within one group's values was 0.63 eV off, against 1.03 eV for predicting no change, but among the metal oxides alone it was hardly better than predicting no change. Barriers for electrons failed the same check (1.6 eV off, no better than no change), and oxynitrides, the interface's own dipole and the other properties are unchecked.", "properties": {"barrier for holes": {"bar": "missed, with an error in a change of 0.63 eV, where 0.5 was allowed and predicting no change gives 1.03", "least_change_taken_as_resolved": "0.65 eV"}}, "failed": {"barrier for electrons": "an error in a change of 1.63 eV, against a bar of 0.50 and 1.60 for predicting no change"}}, "known_limit": "Against 12 measured cases on GaN and SiC, ten of this method's conduction edges were within about 0.8 eV, as often high as low. MgO's was about 3 eV too low, and that of an oxide of Al and Ti 1.5 eV too high. So a change in the barrier for electrons between insulators was no better than predicting none. Where our DFT code holds a lanthanide's 4f shell in the core, it uses pslibrary's PAW files with an added f projector. That projector was set by agreement with VASP, so a repeat in VASP isn't wholly independent.", "caveats": ["The learned potential treated Ho as Y. DFT has Ho with its 4f shell in the core, so the edges leave out any 4f levels.", "By our own rule, a cell is partly crystallised if its cations' strongest Bragg peak is over half a perfect crystal's. Glassy ones have 0.15 to 0.4 of it, and some lie between.", "The hybrid's gaps of these glasses can miss those of real films by about 2 eV either way. Silica's is 9.9 eV against a measured 8.9 (Afanas'ev and Stesmans, 2000), and MgO's barriers on GaN are 2.3 eV for holes and 0.1 for electrons, against a measured 1.2 and 2.8 (Supardan and colleagues, 2019)."], "quench_ps": 13.8, "partly_crystallised": false, "strongest_bragg_peak_of_the_cations": 0.426, "barriers_ev": {"electrons": 0.835, "holes": 0.039}, "r2scan_gap_at_one_k_point_ev": 0.096, "largest_force_left_ev_angstrom": 0.393, "structure_from_learned_potential": {"lattice_angstrom": [[9.567, 5.524, 0.0], [-9.567, 5.524, 0.0], [0.0, 0.0, 48.182]], "sites_fractional": [["Ga", 0.9972, 0.496, 0.5743], ["Ga", 0.1646, 0.8429, 0.5842], ["Ga", 0.9895, 0.9999, 0.5786], ["Ga", 0.1798, 0.3212, 0.5814], ["Ga", 0.3167, 0.6541, 0.5833], ["Ga", 0.323, 0.1792, 0.5835], ["Ga", 0.5027, 0.5107, 0.5836], ["Ga", 0.668, 0.8365, 0.5814], ["Ga", 0.4939, 0.9914, 0.5834], ["Ga", 0.6416, 0.3109, 0.5858], ["Ga", 0.8362, 0.6569, 0.582], ["Ga", 0.8397, 0.1775, 0.5839], ["N", 0.161, 0.6714, 0.57], ["N", 0.3328, 0.0086, 0.5713], ["N", 0.1589, 0.1559, 0.5649], ["N", 0.3327, 0.4998, 0.569], ["N", 0.4897, 0.821, 0.57], ["N", 0.4957, 0.3386, 0.5699], ["N", 0.6735, 0.6695, 0.5696], ["N", 0.825, 0.0057, 0.5677], ["N", 0.6632, 0.1602, 0.5705], ["N", 0.8218, 0.4821, 0.5695], ["N", 0.9952, 0.8304, 0.5694], ["N", 0.012, 0.3352, 0.5692], ["Ga", 0.1687, 0.6698, 0.5277], ["Ga", 0.3335, 0.0023, 0.5294], ["Ga", 0.1668, 0.1656, 0.5262], ["Ga", 0.3339, 0.5004, 0.5284], ["Ga", 0.4991, 0.832, 0.5289], ["Ga", 0.4995, 0.334, 0.529], ["Ga", 0.667, 0.6668, 0.5286], ["Ga", 0.8319, 0.0008, 0.5277], ["Ga", 0.6664, 0.1659, 0.5293], ["Ga", 0.8292, 0.4972, 0.5278], ["Ga", 0.9998, 0.8331, 0.5284], ["Ga", 0.0014, 0.3306, 0.5276], ["N", 0.0, 0.5, 0.5151], ["N", 0.1667, 0.8333, 0.5151], ["N", 0.0, 0.0, 0.5151], ["N", 0.1667, 0.3333, 0.5151], ["N", 0.3333, 0.6667, 0.5151], ["N", 0.3333, 0.1667, 0.5151], ["N", 0.5, 0.5, 0.5151], ["N", 0.6667, 0.8333, 0.5151], ["N", 0.5, 0.0, 0.5151], ["N", 0.6667, 0.3333, 0.5151], ["N", 0.8333, 0.6667, 0.5151], ["N", 0.8333, 0.1667, 0.5151], ["Ga", 0.0, 0.5, 0.4745], ["Ga", 0.1667, 0.8333, 0.4745], ["Ga", 0.0, 0.0, 0.4745], ["Ga", 0.1667, 0.3333, 0.4745], ["Ga", 0.3333, 0.6667, 0.4745], ["Ga", 0.3333, 0.1667, 0.4745], ["Ga", 0.5, 0.5, 0.4745], ["Ga", 0.6667, 0.8333, 0.4745], ["Ga", 0.5, 0.0, 0.4745], ["Ga", 0.6667, 0.3333, 0.4745], ["Ga", 0.8333, 0.6667, 0.4745], ["Ga", 0.8333, 0.1667, 0.4745], ["N", 0.1667, 0.6667, 0.4612], ["N", 0.3333, 1.0, 0.4612], ["N", 0.1667, 0.1667, 0.4612], ["N", 0.3333, 0.5, 0.4612], ["N", 0.5, 0.8333, 0.4612], ["N", 0.5, 0.3333, 0.4612], ["N", 0.6667, 0.6667, 0.4612], ["N", 0.8333, 1.0, 0.4612], ["N", 0.6667, 0.1667, 0.4612], ["N", 0.8333, 0.5, 0.4612], ["N", 0.0, 0.8333, 0.4612], ["N", 1.0, 0.3333, 0.4612], ["Ga", 0.1667, 0.6667, 0.4206], ["Ga", 0.3333, 1.0, 0.4206], ["Ga", 0.1667, 0.1667, 0.4206], ["Ga", 0.3333, 0.5, 0.4206], ["Ga", 0.5, 0.8333, 0.4206], ["Ga", 0.5, 0.3333, 0.4206], ["Ga", 0.6667, 0.6667, 0.4206], ["Ga", 0.8333, 1.0, 0.4206], ["Ga", 0.6667, 0.1667, 0.4206], ["Ga", 0.8333, 0.5, 0.4206], ["Ga", 0.0, 0.8333, 0.4206], ["Ga", 1.0, 0.3333, 0.4206], ["N", 0.0, 0.5, 0.4073], ["N", 0.1667, 0.8333, 0.4073], ["N", 0.0, 0.0, 0.4073], ["N", 0.1667, 0.3333, 0.4073], ["N", 0.3333, 0.6667, 0.4073], ["N", 0.3333, 0.1667, 0.4073], ["N", 0.5, 0.5, 0.4073], ["N", 0.6667, 0.8333, 0.4073], ["N", 0.5, 0.0, 0.4073], ["N", 0.6667, 0.3333, 0.4073], ["N", 0.8333, 0.6667, 0.4073], ["N", 0.8333, 0.1667, 0.4073], ["Ga", 0.0, 0.5, 0.3667], ["Ga", 0.1667, 0.8333, 0.3667], ["Ga", 0.0, 0.0, 0.3667], ["Ga", 0.1667, 0.3333, 0.3667], ["Ga", 0.3333, 0.6667, 0.3667], ["Ga", 0.3333, 0.1667, 0.3667], ["Ga", 0.5, 0.5, 0.3667], ["Ga", 0.6667, 0.8333, 0.3667], ["Ga", 0.5, 0.0, 0.3667], ["Ga", 0.6667, 0.3333, 0.3667], ["Ga", 0.8333, 0.6667, 0.3667], ["Ga", 0.8333, 0.1667, 0.3667], ["N", 0.1667, 0.6667, 0.3534], ["N", 0.3333, 1.0, 0.3534], ["N", 0.1667, 0.1667, 0.3534], ["N", 0.3333, 0.5, 0.3534], ["N", 0.5, 0.8333, 0.3534], ["N", 0.5, 0.3333, 0.3534], ["N", 0.6667, 0.6667, 0.3534], ["N", 0.8333, 1.0, 0.3534], ["N", 0.6667, 0.1667, 0.3534], ["N", 0.8333, 0.5, 0.3534], ["N", 0.0, 0.8333, 0.3534], ["N", 1.0, 0.3333, 0.3534], ["H", 0.3333, 1.0, 0.3323], ["H", 0.1667, 0.1667, 0.3323], ["H", 0.3333, 0.5, 0.3323], ["H", 0.5, 0.8333, 0.3323], ["H", 0.6667, 0.6667, 0.3323], ["H", 0.6667, 0.1667, 0.3323], ["H", 0.8333, 0.5, 0.3323], ["H", 0.0, 0.8333, 0.3323], ["H", 1.0, 0.3333, 0.3323], ["Ga", 0.9977, 0.5049, 0.9975], ["Ga", 0.1674, 0.8345, 0.0072], ["Ga", 0.002, 0.0063, 0.9977], ["Ga", 0.1766, 0.3409, 0.9982], ["Ga", 0.3378, 0.6743, 0.0008], ["Ga", 0.3329, 0.1679, 0.0075], ["Ga", 0.5058, 0.5034, 0.0113], ["Ga", 0.6618, 0.8299, 0.9985], ["Ga", 0.5111, 0.0055, 0.9986], ["Ga", 0.6732, 0.3394, 0.999], ["Ga", 0.8376, 0.6723, 0.0006], ["Ga", 0.8388, 0.1712, 0.9961], ["N", 0.1675, 0.6675, 0.0134], ["N", 0.3386, 0.0024, 0.0124], ["N", 0.1679, 0.1713, 0.0133], ["N", 0.3379, 0.5056, 0.0141], ["N", 0.5024, 0.8378, 0.0138], ["N", 0.5023, 0.3326, 0.0141], ["N", 0.6716, 0.6713, 0.015], ["N", 0.8314, 0.0003, 0.0111], ["N", 0.6745, 0.1735, 0.0124], ["N", 0.8356, 0.5051, 0.0136], ["N", 0.0047, 0.8422, 0.0135], ["N", 0.0067, 0.3393, 0.0106], ["Ga", 0.1658, 0.6642, 0.0547], ["Ga", 0.3359, 0.9996, 0.0554], ["Ga", 0.1639, 0.1669, 0.0546], ["Ga", 0.3304, 0.5001, 0.0553], ["Ga", 0.5012, 0.8343, 0.054], ["Ga", 0.5023, 0.3322, 0.0562], ["Ga", 0.6707, 0.6711, 0.0557], ["Ga", 0.8324, 0.0008, 0.0526], ["Ga", 0.6691, 0.1677, 0.0531], ["Ga", 0.8343, 0.5006, 0.0538], ["Ga", 0.9989, 0.8349, 0.0546], ["Ga", 0.9996, 0.3336, 0.0525], ["N", 0.0, 0.5, 0.0672], ["N", 0.1667, 0.8333, 0.0672], ["N", 0.0, 0.0, 0.0672], ["N", 0.1667, 0.3333, 0.0672], ["N", 0.3333, 0.6667, 0.0672], ["N", 0.3333, 0.1667, 0.0672], ["N", 0.5, 0.5, 0.0672], ["N", 0.6667, 0.8333, 0.0672], ["N", 0.5, 0.0, 0.0672], ["N", 0.6667, 0.3333, 0.0672], ["N", 0.8333, 0.6667, 0.0672], ["N", 0.8333, 0.1667, 0.0672], ["Ga", 0.0, 0.5, 0.1078], ["Ga", 0.1667, 0.8333, 0.1078], ["Ga", 0.0, 0.0, 0.1078], ["Ga", 0.1667, 0.3333, 0.1078], ["Ga", 0.3333, 0.6667, 0.1078], ["Ga", 0.3333, 0.1667, 0.1078], ["Ga", 0.5, 0.5, 0.1078], ["Ga", 0.6667, 0.8333, 0.1078], ["Ga", 0.5, 0.0, 0.1078], ["Ga", 0.6667, 0.3333, 0.1078], ["Ga", 0.8333, 0.6667, 0.1078], ["Ga", 0.8333, 0.1667, 0.1078], ["N", 0.1667, 0.6667, 0.1211], ["N", 0.3333, 1.0, 0.1211], ["N", 0.1667, 0.1667, 0.1211], ["N", 0.3333, 0.5, 0.1211], ["N", 0.5, 0.8333, 0.1211], ["N", 0.5, 0.3333, 0.1211], ["N", 0.6667, 0.6667, 0.1211], ["N", 0.8333, 1.0, 0.1211], ["N", 0.6667, 0.1667, 0.1211], ["N", 0.8333, 0.5, 0.1211], ["N", 0.0, 0.8333, 0.1211], ["N", 1.0, 0.3333, 0.1211], ["Ga", 0.1667, 0.6667, 0.1617], ["Ga", 0.3333, 1.0, 0.1617], ["Ga", 0.1667, 0.1667, 0.1617], ["Ga", 0.3333, 0.5, 0.1617], ["Ga", 0.5, 0.8333, 0.1617], ["Ga", 0.5, 0.3333, 0.1617], ["Ga", 0.6667, 0.6667, 0.1617], ["Ga", 0.8333, 1.0, 0.1617], ["Ga", 0.6667, 0.1667, 0.1617], ["Ga", 0.8333, 0.5, 0.1617], ["Ga", 0.0, 0.8333, 0.1617], ["Ga", 1.0, 0.3333, 0.1617], ["N", 0.0, 0.5, 0.175], ["N", 0.1667, 0.8333, 0.175], ["N", 0.0, 0.0, 0.175], ["N", 0.1667, 0.3333, 0.175], ["N", 0.3333, 0.6667, 0.175], ["N", 0.3333, 0.1667, 0.175], ["N", 0.5, 0.5, 0.175], ["N", 0.6667, 0.8333, 0.175], ["N", 0.5, 0.0, 0.175], ["N", 0.6667, 0.3333, 0.175], ["N", 0.8333, 0.6667, 0.175], ["N", 0.8333, 0.1667, 0.175], ["Ga", 0.0, 0.5, 0.2156], ["Ga", 0.1667, 0.8333, 0.2156], ["Ga", 0.0, 0.0, 0.2156], ["Ga", 0.1667, 0.3333, 0.2156], ["Ga", 0.3333, 0.6667, 0.2156], ["Ga", 0.3333, 0.1667, 0.2156], ["Ga", 0.5, 0.5, 0.2156], ["Ga", 0.6667, 0.8333, 0.2156], ["Ga", 0.5, 0.0, 0.2156], ["Ga", 0.6667, 0.3333, 0.2156], ["Ga", 0.8333, 0.6667, 0.2156], ["Ga", 0.8333, 0.1667, 0.2156], ["N", 0.1667, 0.6667, 0.2289], ["N", 0.3333, 1.0, 0.2289], ["N", 0.1667, 0.1667, 0.2289], ["N", 0.3333, 0.5, 0.2289], ["N", 0.5, 0.8333, 0.2289], ["N", 0.5, 0.3333, 0.2289], ["N", 0.6667, 0.6667, 0.2289], ["N", 0.8333, 1.0, 0.2289], ["N", 0.6667, 0.1667, 0.2289], ["N", 0.8333, 0.5, 0.2289], ["N", 0.0, 0.8333, 0.2289], ["N", 1.0, 0.3333, 0.2289], ["H", 0.3333, 1.0, 0.2501], ["H", 0.1667, 0.1667, 0.2501], ["H", 0.3333, 0.5, 0.2501], ["H", 0.5, 0.8333, 0.2501], ["H", 0.6667, 0.6667, 0.2501], ["H", 0.6667, 0.1667, 0.2501], ["H", 0.8333, 0.5, 0.2501], ["H", 0.0, 0.8333, 0.2501], ["H", 1.0, 0.3333, 0.2501], ["O", 0.5959, 0.5152, 0.9234], ["Ho", 0.3623, 0.9345, 0.8795], ["Ho", 0.7983, 0.4213, 0.642], ["O", 0.4029, 0.6103, 0.9112], ["Ho", 0.8806, 0.5826, 0.7082], ["O", 0.8989, 0.8912, 0.6615], ["O", 0.8536, 0.1893, 0.9571], ["O", 0.4689, 0.9377, 0.6201], ["O", 0.3543, 0.8268, 0.6725], ["O", 0.8006, 0.3818, 0.9036], ["Zr", 0.4268, 0.9311, 0.7723], ["O", 0.1255, 0.2938, 0.73], ["O", 0.344, 0.7656, 0.8531], ["O", 0.9671, 0.6623, 0.7511], ["N", 0.0992, 0.9917, 0.7339], ["N", 0.692, 0.5046, 0.6718], ["Ho", 0.4984, 0.8458, 0.9308], ["N", 0.8721, 0.7373, 0.903], ["Ho", 0.679, 0.2016, 0.9351], ["O", 0.6724, 0.8434, 0.9055], ["Ho", 0.6637, 0.778, 0.7594], ["O", 0.1151, 0.4998, 0.7857], ["O", 0.8764, 0.8743, 0.7806], ["Ho", 0.4464, 0.5371, 0.9471], ["Ho", 0.8326, 0.0469, 0.6448], ["Zr", 0.5712, 0.2452, 0.7281], ["N", 0.8082, 0.2007, 0.8427], ["Ho", 0.2518, 0.9316, 0.7071], ["Ho", 0.6413, 0.6461, 0.8872], ["O", 0.5247, 0.5569, 0.622], ["O", 0.7888, 0.9729, 0.7291], ["Ho", 0.0002, 0.1248, 0.7574], ["O", 0.3326, 0.7491, 0.7957], ["O", 0.6843, 0.8497, 0.6203], ["Ho", 0.835, 0.8622, 0.9368], ["O", 0.0624, 0.5159, 0.8476], ["Ho", 0.793, 0.6939, 0.8186], ["O", 0.5862, 0.6341, 0.7992], ["Ho", 0.1674, 0.7302, 0.8246], ["O", 0.7584, 0.6899, 0.723], ["Ho", 0.9127, 0.4447, 0.7677], ["N", 0.0485, 0.191, 0.6746], ["O", 0.0117, 0.0358, 0.9605], ["Ho", 0.8379, 0.4228, 0.8598], ["Ho", 0.0598, 0.3443, 0.8175], ["O", 0.2787, 0.7837, 0.9119], ["Ho", 0.9041, 0.8973, 0.7057], ["O", 0.4999, 0.0776, 0.7045], ["Ho", 0.0424, 0.2225, 0.9335], ["Zr", 0.0426, 0.8448, 0.7683], ["O", 0.666, 0.3553, 0.9618], ["Ho", 0.7446, 0.0328, 0.88], ["O", 0.5835, 0.7349, 0.6763], ["O", 0.9531, 0.058, 0.9016], ["O", 0.4495, 0.3341, 0.7215], ["O", 0.3374, 0.6651, 0.9631], ["Ho", 0.635, 0.2114, 0.8087], ["O", 0.5359, 0.1539, 0.7663], ["N", 0.1861, 0.9388, 0.8533], ["O", 0.9935, 0.5401, 0.9603], ["Ho", 0.735, 0.6921, 0.6439], ["Ho", 0.1415, 0.3619, 0.6425], ["O", 0.991, 0.7319, 0.8063], ["Ho", 0.4774, 0.7602, 0.6401], ["O", 0.3339, 0.4158, 0.6754], ["O", 0.0758, 0.5234, 0.7253], ["O", 0.8405, 0.7049, 0.9641], ["O", 0.8875, 0.2437, 0.6216], ["Ho", 0.5068, 0.7825, 0.8233], ["N", 0.2589, 0.2738, 0.6158], ["Ho", 0.8084, 0.5455, 0.9333], ["O", 0.813, 0.8737, 0.8441], ["Ho", 0.4914, 0.07, 0.6546], ["O", 0.4755, 0.6642, 0.7327], ["O", 0.0716, 0.1435, 0.8024], ["N", 0.6652, 0.0591, 0.8373], ["O", 0.1578, 0.8573, 0.6229], ["Ho", 0.4746, 0.449, 0.8288], ["Ho", 0.1671, 0.5878, 0.9333], ["Ho", 0.9883, 0.9119, 0.8752], ["O", 0.9821, 0.0402, 0.6149], ["O", 0.7915, 0.4241, 0.8059], ["Ho", 0.5424, 0.8845, 0.7051], ["O", 0.2534, 0.3832, 0.8393], ["Ho", 0.1165, 0.0163, 0.643], ["O", 0.2408, 0.9418, 0.7884], ["Ho", 0.8156, 0.0316, 0.8094], ["O", 0.0042, 0.4673, 0.6649], ["N", 0.6084, 0.9186, 0.7837], ["Ho", 0.2613, 0.6076, 0.75], ["Ho", 0.1502, 0.7019, 0.6522], ["O", 0.6256, 0.7804, 0.9614], ["O", 0.2622, 0.6081, 0.6231], ["O", 0.5292, 0.0134, 0.9614], ["Ho", 0.4525, 0.354, 0.6436], ["O", 0.4563, 0.239, 0.823], ["N", 0.2987, 0.1208, 0.674], ["Ho", 0.235, 0.0884, 0.8193], ["O", 0.6538, 0.0228, 0.6686], ["O", 0.2277, 0.3593, 0.961], ["Ho", 0.2697, 0.5422, 0.8721], ["O", 0.8551, 0.6183, 0.6197], ["Zr", 0.2295, 0.2358, 0.6986], ["Ho", 0.9715, 0.3323, 0.7043], ["O", 0.1179, 0.4109, 0.9066], ["N", 0.3491, 0.8367, 0.7368], ["O", 0.6896, 0.5292, 0.8506], ["N", 0.5729, 0.038, 0.902], ["O", 0.8889, 0.2224, 0.7813], ["N", 0.5898, 0.2684, 0.625], ["Ho", 0.5454, 0.5525, 0.703], ["O", 0.4884, 0.6207, 0.8539], ["O", 0.0596, 0.7699, 0.686], ["N", 0.7828, 0.3572, 0.7253]]}, "structure_after_r2scan": {"lattice_angstrom": [[9.567, 5.524, 0.0], [-9.567, 5.524, 0.0], [0.0, 0.0, 48.182]], "sites_fractional": [["Ga", 0.9975, 0.4949, 0.5766], ["Ga", 0.1644, 0.8364, 0.5844], ["Ga", 0.9926, 0.9949, 0.5803], ["Ga", 0.1786, 0.3214, 0.5817], ["Ga", 0.3196, 0.653, 0.5839], ["Ga", 0.32, 0.1771, 0.5838], ["Ga", 0.5019, 0.5057, 0.5837], ["Ga", 0.6681, 0.8331, 0.5817], ["Ga", 0.4936, 0.9911, 0.5837], ["Ga", 0.6426, 0.3089, 0.5865], ["Ga", 0.8345, 0.6557, 0.5826], ["Ga", 0.8425, 0.1732, 0.5839], ["N", 0.1631, 0.6681, 0.5697], ["N", 0.3309, 0.006, 0.5714], ["N", 0.1561, 0.1539, 0.5652], ["N", 0.3338, 0.4988, 0.5689], ["N", 0.4915, 0.8212, 0.5701], ["N", 0.4955, 0.3343, 0.57], ["N", 0.6723, 0.667, 0.5694], ["N", 0.8288, 0.0022, 0.5685], ["N", 0.6655, 0.1586, 0.5708], ["N", 0.8224, 0.4818, 0.5698], ["N", 0.9961, 0.8262, 0.5692], ["N", 0.0112, 0.3344, 0.569], ["Ga", 0.1682, 0.6689, 0.5282], ["Ga", 0.3329, 0.002, 0.5298], ["Ga", 0.1661, 0.1651, 0.5266], ["Ga", 0.3341, 0.5003, 0.5286], ["Ga", 0.4989, 0.8316, 0.5292], ["Ga", 0.4995, 0.3335, 0.5293], ["Ga", 0.6673, 0.6666, 0.5288], ["Ga", 0.8328, 0.0007, 0.5284], ["Ga", 0.6667, 0.1658, 0.5297], ["Ga", 0.8297, 0.4971, 0.5284], ["Ga", 0.9998, 0.8326, 0.5288], ["Ga", 0.0016, 0.3316, 0.528], ["N", 0.0, 0.5, 0.5151], ["N", 0.1667, 0.8333, 0.5151], ["N", 0.0, 0.0, 0.5151], ["N", 0.1667, 0.3333, 0.5151], ["N", 0.3333, 0.6667, 0.5151], ["N", 0.3333, 0.1667, 0.5151], ["N", 0.5, 0.5, 0.5151], ["N", 0.6667, 0.8333, 0.5151], ["N", 0.5, 0.0, 0.5151], ["N", 0.6667, 0.3333, 0.5151], ["N", 0.8333, 0.6667, 0.5151], ["N", 0.8333, 0.1667, 0.5151], ["Ga", 0.0, 0.5, 0.4745], ["Ga", 0.1667, 0.8333, 0.4745], ["Ga", 0.0, 0.0, 0.4745], ["Ga", 0.1667, 0.3333, 0.4745], ["Ga", 0.3333, 0.6667, 0.4745], ["Ga", 0.3333, 0.1667, 0.4745], ["Ga", 0.5, 0.5, 0.4745], ["Ga", 0.6667, 0.8333, 0.4745], ["Ga", 0.5, 0.0, 0.4745], ["Ga", 0.6667, 0.3333, 0.4745], ["Ga", 0.8333, 0.6667, 0.4745], ["Ga", 0.8333, 0.1667, 0.4745], ["N", 0.1667, 0.6667, 0.4612], ["N", 0.3333, 1.0, 0.4612], ["N", 0.1667, 0.1667, 0.4612], ["N", 0.3333, 0.5, 0.4612], ["N", 0.5, 0.8333, 0.4612], ["N", 0.5, 0.3333, 0.4612], ["N", 0.6667, 0.6667, 0.4612], ["N", 0.8333, 1.0, 0.4612], ["N", 0.6667, 0.1667, 0.4612], ["N", 0.8333, 0.5, 0.4612], ["N", 0.0, 0.8333, 0.4612], ["N", 1.0, 0.3333, 0.4612], ["Ga", 0.1667, 0.6667, 0.4206], ["Ga", 0.3333, 1.0, 0.4206], ["Ga", 0.1667, 0.1667, 0.4206], ["Ga", 0.3333, 0.5, 0.4206], ["Ga", 0.5, 0.8333, 0.4206], ["Ga", 0.5, 0.3333, 0.4206], ["Ga", 0.6667, 0.6667, 0.4206], ["Ga", 0.8333, 1.0, 0.4206], ["Ga", 0.6667, 0.1667, 0.4206], ["Ga", 0.8333, 0.5, 0.4206], ["Ga", 0.0, 0.8333, 0.4206], ["Ga", 1.0, 0.3333, 0.4206], ["N", 0.0, 0.5, 0.4073], ["N", 0.1667, 0.8333, 0.4073], ["N", 0.0, 0.0, 0.4073], ["N", 0.1667, 0.3333, 0.4073], ["N", 0.3333, 0.6667, 0.4073], ["N", 0.3333, 0.1667, 0.4073], ["N", 0.5, 0.5, 0.4073], ["N", 0.6667, 0.8333, 0.4073], ["N", 0.5, 0.0, 0.4073], ["N", 0.6667, 0.3333, 0.4073], ["N", 0.8333, 0.6667, 0.4073], ["N", 0.8333, 0.1667, 0.4073], ["Ga", 0.0, 0.5, 0.3667], ["Ga", 0.1667, 0.8333, 0.3667], ["Ga", 0.0, 0.0, 0.3667], ["Ga", 0.1667, 0.3333, 0.3667], ["Ga", 0.3333, 0.6667, 0.3667], ["Ga", 0.3333, 0.1667, 0.3667], ["Ga", 0.5, 0.5, 0.3667], ["Ga", 0.6667, 0.8333, 0.3667], ["Ga", 0.5, 0.0, 0.3667], ["Ga", 0.6667, 0.3333, 0.3667], ["Ga", 0.8333, 0.6667, 0.3667], ["Ga", 0.8333, 0.1667, 0.3667], ["N", 0.1667, 0.6667, 0.3534], ["N", 0.3333, 1.0, 0.3534], ["N", 0.1667, 0.1667, 0.3534], ["N", 0.3333, 0.5, 0.3534], ["N", 0.5, 0.8333, 0.3534], ["N", 0.5, 0.3333, 0.3534], ["N", 0.6667, 0.6667, 0.3534], ["N", 0.8333, 1.0, 0.3534], ["N", 0.6667, 0.1667, 0.3534], ["N", 0.8333, 0.5, 0.3534], ["N", 0.0, 0.8333, 0.3534], ["N", 1.0, 0.3333, 0.3534], ["H", 0.3333, 1.0, 0.3323], ["H", 0.1667, 0.1667, 0.3323], ["H", 0.3333, 0.5, 0.3323], ["H", 0.5, 0.8333, 0.3323], ["H", 0.6667, 0.6667, 0.3323], ["H", 0.6667, 0.1667, 0.3323], ["H", 0.8333, 0.5, 0.3323], ["H", 0.0, 0.8333, 0.3323], ["H", 1.0, 0.3333, 0.3323], ["Ga", 0.9965, 0.5059, 0.9969], ["Ga", 0.1669, 0.8365, 0.0061], ["Ga", 0.0023, 0.0094, 0.9973], ["Ga", 0.1762, 0.3462, 0.998], ["Ga", 0.3386, 0.6714, 0.0006], ["Ga", 0.338, 0.1771, 0.0041], ["Ga", 0.5043, 0.499, 0.0001], ["Ga", 0.6616, 0.8286, 0.9984], ["Ga", 0.5083, 0.0052, 0.9986], ["Ga", 0.6716, 0.3414, 0.9991], ["Ga", 0.8341, 0.6739, 0.9997], ["Ga", 0.8358, 0.1711, 0.9961], ["N", 0.1676, 0.6693, 0.0127], ["N", 0.3372, 0.0058, 0.012], ["N", 0.1691, 0.1743, 0.0123], ["N", 0.3353, 0.5052, 0.0145], ["N", 0.502, 0.8384, 0.0136], ["N", 0.5064, 0.3334, 0.0153], ["N", 0.6691, 0.6705, 0.0144], ["N", 0.8318, 0.0023, 0.0111], ["N", 0.6733, 0.1736, 0.0122], ["N", 0.8365, 0.508, 0.0131], ["N", 0.0039, 0.844, 0.013], ["N", 0.0031, 0.3392, 0.0105], ["Ga", 0.1663, 0.6642, 0.054], ["Ga", 0.3361, 0.0017, 0.0544], ["Ga", 0.1655, 0.1678, 0.0536], ["Ga", 0.3335, 0.5001, 0.054], ["Ga", 0.5011, 0.8339, 0.0536], ["Ga", 0.5025, 0.3349, 0.055], ["Ga", 0.6666, 0.6673, 0.0539], ["Ga", 0.832, 0.0003, 0.0523], ["Ga", 0.6689, 0.1684, 0.0528], ["Ga", 0.8338, 0.501, 0.0533], ["Ga", 0.998, 0.8345, 0.054], ["Ga", 0.0, 0.3338, 0.0521], ["N", 0.0, 0.5, 0.0672], ["N", 0.1667, 0.8333, 0.0672], ["N", 0.0, 0.0, 0.0672], ["N", 0.1667, 0.3333, 0.0672], ["N", 0.3333, 0.6667, 0.0672], ["N", 0.3333, 0.1667, 0.0672], ["N", 0.5, 0.5, 0.0672], ["N", 0.6667, 0.8333, 0.0672], ["N", 0.5, 0.0, 0.0672], ["N", 0.6667, 0.3333, 0.0672], ["N", 0.8333, 0.6667, 0.0672], ["N", 0.8333, 0.1667, 0.0672], ["Ga", 0.0, 0.5, 0.1078], ["Ga", 0.1667, 0.8333, 0.1078], ["Ga", 0.0, 0.0, 0.1078], ["Ga", 0.1667, 0.3333, 0.1078], ["Ga", 0.3333, 0.6667, 0.1078], ["Ga", 0.3333, 0.1667, 0.1078], ["Ga", 0.5, 0.5, 0.1078], ["Ga", 0.6667, 0.8333, 0.1078], ["Ga", 0.5, 0.0, 0.1078], ["Ga", 0.6667, 0.3333, 0.1078], ["Ga", 0.8333, 0.6667, 0.1078], ["Ga", 0.8333, 0.1667, 0.1078], ["N", 0.1667, 0.6667, 0.1211], ["N", 0.3333, 1.0, 0.1211], ["N", 0.1667, 0.1667, 0.1211], ["N", 0.3333, 0.5, 0.1211], ["N", 0.5, 0.8333, 0.1211], ["N", 0.5, 0.3333, 0.1211], ["N", 0.6667, 0.6667, 0.1211], ["N", 0.8333, 1.0, 0.1211], ["N", 0.6667, 0.1667, 0.1211], ["N", 0.8333, 0.5, 0.1211], ["N", 0.0, 0.8333, 0.1211], ["N", 1.0, 0.3333, 0.1211], ["Ga", 0.1667, 0.6667, 0.1617], ["Ga", 0.3333, 1.0, 0.1617], ["Ga", 0.1667, 0.1667, 0.1617], ["Ga", 0.3333, 0.5, 0.1617], ["Ga", 0.5, 0.8333, 0.1617], ["Ga", 0.5, 0.3333, 0.1617], ["Ga", 0.6667, 0.6667, 0.1617], ["Ga", 0.8333, 1.0, 0.1617], ["Ga", 0.6667, 0.1667, 0.1617], ["Ga", 0.8333, 0.5, 0.1617], ["Ga", 0.0, 0.8333, 0.1617], ["Ga", 1.0, 0.3333, 0.1617], ["N", 0.0, 0.5, 0.175], ["N", 0.1667, 0.8333, 0.175], ["N", 0.0, 0.0, 0.175], ["N", 0.1667, 0.3333, 0.175], ["N", 0.3333, 0.6667, 0.175], ["N", 0.3333, 0.1667, 0.175], ["N", 0.5, 0.5, 0.175], ["N", 0.6667, 0.8333, 0.175], ["N", 0.5, 0.0, 0.175], ["N", 0.6667, 0.3333, 0.175], ["N", 0.8333, 0.6667, 0.175], ["N", 0.8333, 0.1667, 0.175], ["Ga", 0.0, 0.5, 0.2156], ["Ga", 0.1667, 0.8333, 0.2156], ["Ga", 0.0, 0.0, 0.2156], ["Ga", 0.1667, 0.3333, 0.2156], ["Ga", 0.3333, 0.6667, 0.2156], ["Ga", 0.3333, 0.1667, 0.2156], ["Ga", 0.5, 0.5, 0.2156], ["Ga", 0.6667, 0.8333, 0.2156], ["Ga", 0.5, 0.0, 0.2156], ["Ga", 0.6667, 0.3333, 0.2156], ["Ga", 0.8333, 0.6667, 0.2156], ["Ga", 0.8333, 0.1667, 0.2156], ["N", 0.1667, 0.6667, 0.2289], ["N", 0.3333, 1.0, 0.2289], ["N", 0.1667, 0.1667, 0.2289], ["N", 0.3333, 0.5, 0.2289], ["N", 0.5, 0.8333, 0.2289], ["N", 0.5, 0.3333, 0.2289], ["N", 0.6667, 0.6667, 0.2289], ["N", 0.8333, 1.0, 0.2289], ["N", 0.6667, 0.1667, 0.2289], ["N", 0.8333, 0.5, 0.2289], ["N", 0.0, 0.8333, 0.2289], ["N", 1.0, 0.3333, 0.2289], ["H", 0.3333, 1.0, 0.2501], ["H", 0.1667, 0.1667, 0.2501], ["H", 0.3333, 0.5, 0.2501], ["H", 0.5, 0.8333, 0.2501], ["H", 0.6667, 0.6667, 0.2501], ["H", 0.6667, 0.1667, 0.2501], ["H", 0.8333, 0.5, 0.2501], ["H", 0.0, 0.8333, 0.2501], ["H", 1.0, 0.3333, 0.2501], ["O", 0.5945, 0.5161, 0.922], ["Ho", 0.3465, 0.9272, 0.8835], ["Ho", 0.7944, 0.4281, 0.643], ["O", 0.3959, 0.6115, 0.9099], ["Ho", 0.8875, 0.5854, 0.7077], ["O", 0.8822, 0.8739, 0.6649], ["O", 0.8431, 0.1859, 0.9566], ["O", 0.4659, 0.941, 0.6201], ["O", 0.3507, 0.8233, 0.673], ["O", 0.792, 0.3756, 0.9026], ["Zr", 0.4302, 0.9231, 0.7734], ["O", 0.1311, 0.3019, 0.7305], ["O", 0.3313, 0.7622, 0.8573], ["O", 0.9912, 0.6737, 0.7478], ["N", 0.1039, 0.0005, 0.7321], ["N", 0.6912, 0.4987, 0.6728], ["Ho", 0.4966, 0.843, 0.9315], ["N", 0.8679, 0.7387, 0.9013], ["Ho", 0.6692, 0.1979, 0.9358], ["O", 0.6685, 0.8445, 0.9042], ["Ho", 0.6576, 0.7646, 0.7608], ["O", 0.1202, 0.4985, 0.7819], ["O", 0.884, 0.8846, 0.7785], ["Ho", 0.4353, 0.5249, 0.9456], ["Ho", 0.8365, 0.0332, 0.6456], ["Zr", 0.5814, 0.24, 0.7292], ["N", 0.7822, 0.1859, 0.8418], ["Ho", 0.2564, 0.9205, 0.7065], ["Ho", 0.6401, 0.6489, 0.887], ["O", 0.525, 0.5425, 0.6217], ["O", 0.7513, 0.9451, 0.7267], ["Ho", 0.0187, 0.1361, 0.7599], ["O", 0.3311, 0.7675, 0.8016], ["O", 0.6822, 0.8426, 0.6203], ["Ho", 0.8328, 0.8624, 0.9366], ["O", 0.0548, 0.5121, 0.8455], ["Ho", 0.7996, 0.698, 0.8192], ["O", 0.6041, 0.6204, 0.7973], ["Ho", 0.1615, 0.7408, 0.8278], ["O", 0.7584, 0.6799, 0.7235], ["Ho", 0.9158, 0.4626, 0.7703], ["N", 0.0411, 0.1772, 0.6762], ["O", 0.0065, 0.038, 0.9596], ["Ho", 0.8317, 0.4174, 0.8592], ["Ho", 0.0683, 0.3539, 0.8158], ["O", 0.2716, 0.7832, 0.9158], ["Ho", 0.8919, 0.8924, 0.7084], ["O", 0.5122, 0.0756, 0.7042], ["Ho", 0.0296, 0.2226, 0.9335], ["Zr", 0.0489, 0.8498, 0.7676], ["O", 0.6682, 0.3572, 0.9615], ["Ho", 0.7372, 0.0387, 0.8814], ["O", 0.5693, 0.7126, 0.6763], ["O", 0.9449, 0.0598, 0.9014], ["O", 0.4551, 0.3204, 0.722], ["O", 0.3457, 0.6648, 0.9627], ["Ho", 0.6249, 0.2063, 0.8101], ["O", 0.5415, 0.1457, 0.7671], ["N", 0.178, 0.9342, 0.8533], ["O", 0.9922, 0.533, 0.9593], ["Ho", 0.719, 0.6811, 0.6456], ["Ho", 0.1342, 0.3421, 0.6438], ["O", 0.9832, 0.7103, 0.8022], ["Ho", 0.4823, 0.7724, 0.6413], ["O", 0.3302, 0.3953, 0.676], ["O", 0.0949, 0.5409, 0.7168], ["O", 0.845, 0.7062, 0.9628], ["O", 0.9043, 0.223, 0.621], ["Ho", 0.5061, 0.8047, 0.8286], ["N", 0.2579, 0.2761, 0.615], ["Ho", 0.8046, 0.5433, 0.9325], ["O", 0.8256, 0.8813, 0.8422], ["Ho", 0.494, 0.0678, 0.6555], ["O", 0.4739, 0.6506, 0.7329], ["O", 0.0889, 0.1552, 0.8021], ["N", 0.6535, 0.0408, 0.8378], ["O", 0.1529, 0.8331, 0.6229], ["Ho", 0.4815, 0.4579, 0.8279], ["Ho", 0.1699, 0.5793, 0.9342], ["Ho", 0.983, 0.9181, 0.8752], ["O", 0.9847, 0.0045, 0.6175], ["O", 0.7883, 0.4123, 0.8067], ["Ho", 0.5454, 0.873, 0.7058], ["O", 0.2579, 0.3939, 0.8375], ["Ho", 0.098, 0.9644, 0.6479], ["O", 0.2362, 0.9503, 0.7887], ["Ho", 0.8111, 0.0305, 0.8091], ["O", 0.997, 0.4527, 0.663], ["N", 0.6047, 0.9043, 0.7848], ["Ho", 0.2569, 0.5964, 0.7455], ["Ho", 0.1527, 0.6845, 0.6528], ["O", 0.6359, 0.7965, 0.9606], ["O", 0.2724, 0.6133, 0.6232], ["O", 0.5229, 0.0126, 0.9613], ["Ho", 0.4414, 0.341, 0.6436], ["O", 0.4568, 0.2439, 0.8234], ["N", 0.2943, 0.1031, 0.674], ["Ho", 0.2378, 0.094, 0.8202], ["O", 0.6404, 0.9919, 0.6658], ["O", 0.2087, 0.3688, 0.9594], ["Ho", 0.2665, 0.5411, 0.8717], ["O", 0.8439, 0.6179, 0.6203], ["Zr", 0.221, 0.2135, 0.6996], ["Ho", 0.9769, 0.3352, 0.705], ["O", 0.113, 0.4086, 0.9049], ["N", 0.3534, 0.8309, 0.7375], ["O", 0.6919, 0.5315, 0.85], ["N", 0.5618, 0.0345, 0.9023], ["O", 0.8992, 0.2205, 0.7815], ["N", 0.5923, 0.2664, 0.6257], ["Ho", 0.5414, 0.5373, 0.704], ["O", 0.492, 0.6285, 0.8526], ["O", 0.0647, 0.7747, 0.6825], ["N", 0.7967, 0.3652, 0.7272]]}, "definitions": "The barrier for holes is the channel's valence edge less the insulator's, and that for electrons is the insulator's conduction edge less the channel's. By our own rule, the glass's valence edge passes over one filled level for every 20 anions, which in oxides usually puts it 0.2 to 0.7 eV under the highest, and with nitrogen can put it further. Its conduction edge passes over up to as many empty levels that are spread over fewer than ten atoms.", "run_times": ["r²SCAN and HSE06 on the channel's crystal in our DFT code (4 atoms): 11 s on 16 vCPUs (Intel Xeon).", "melt, quench and vibrations of the glass with PET-MAD, 6 runs (99 atoms): 1,332 to 1,578 s each on 4 vCPUs (AMD EPYC).", "r²SCAN relaxation of the glass in our DFT code, 6 runs (99 atoms): 191 to 826 s each on 16 vCPUs (Intel Xeon).", "levels of the glass in our DFT code, once with HSE06 and twice with dielectric-dependent PBE0, 6 runs (99 atoms): 366 to 598 s each on 16 vCPUs (Intel Xeon).", "melt and quench of the insulator on the channel with PET-MAD, 10 runs (282 atoms): 505 to 1,393 s each on 16 vCPUs (AMD EPYC, Intel Xeon).", "r²SCAN relaxation of the stack in our DFT code, 10 runs (372 atoms): 559 to 1,793 s each on 16 vCPUs (Intel Xeon)."]}